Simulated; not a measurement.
{"formula": "Zr2I3Br", "space_group": "Pmn2_1", "property": "one free layer's structure and bands, and the energy to peel it off the crystal", "method": {"name": "r²SCAN+rVV10, with HSE06 for the gap that is marked so", "program": "dft", "known_error": "In our tests its exfoliation energies lay within the wide scatter of measurements for three crystals and 35% under the one measurement for a fourth, the gaps of 11 monolayers were on average a fifth narrower than tunnelling spectra give on a substrate (which itself narrows them), and the ionisation energies of three dichalcogenides were within 0.15 eV of the usual values on a substrate, so that with the narrow gaps their affinities came out 0.4 to 0.6 eV too large, while wide-gap BN's ionisation energy was 1.5 eV too small. Those tests were all without HSE06."}, "notes": ["X lies along the layer's a, and Y along its b.", "Here k is in the reciprocal vectors of the layer's cell.", "The layer is polar, so its ionisation energies and affinities are for its lower face and then its upper one, by the heights in its structure.", "The layer's other figures leave out spin–orbit coupling.", "The shortest contact between the crystal's layers is I–I.", "The layer was relaxed with about 14 Å of vacuum between its images, keeping its symmetry, and wasn't tested for distortions or unstable vibrations. Its cell is converged to about 0.3% by its stress, with any steps made between relaxations in fixed cells.", "The space group and the ground state are the bulk crystal's, as are the sizes of the errors in the later notes, though their warnings about the method hold for the layer too."], "caution": "Some of these results are doubtful; see the notes after them.", "values": {"exfoliation_energy_meV_per_Å2": 15.2, "exfoliation_energy_meV_per_atom": 63, "layer_band_gap_eV": 0.63, "layer_gap_is_direct": null, "layer_least_direct_gap_eV": 0.72, "layer_least_direct_gap_at": "a point near k = (0.16, 0.5)", "layer_band_gap_hse06_eV": 0.96, "layer_band_gap_with_spin_orbit_eV": 0.61, "layer_ionisation_energy_eV": [4.42, 4.28], "layer_electron_affinity_eV": [3.8, 3.66], "layer_step_in_vacuum_level_eV": 0.14, "layer_magnetic_order": "none", "layer_thickness_between_outermost_nuclei_Å": 4.42, "layer_strain_when_freed_percent": 0.0, "layer_spacing_in_the_crystal_Å": 7.44, "shortest_contact_between_layers_Å": 4.03}, "structure": {"free_layer": {"layer_group_in_its_standard_setting": "pm11", "cell": {"a": 3.693, "b": 6.726, "gamma": 90.0}, "columns": ["element", "x", "y", "height_Å"], "atoms": [["Zr", 0.5, 0.4964, -0.036], ["Zr", 0.0, 0.1144, 0.053], ["I", 0.0, 0.3896, -2.208], ["I", 0.0, 0.7279, 1.699], ["I", 0.5, 0.225, 2.208], ["Br", 0.5, 0.8856, -1.433]], "relaxed_in": "r²SCAN+rVV10"}, "bulk_crystal": {"cell": {"a": 3.693, "b": 6.726, "c": 14.88}, "sites": [["Zr", "2a", 0, 0.0298, 0], ["Zr", "2a", 0, 0.5885, 0.4936], ["I", "2a", 0, 0.3042, 0.8482], ["I", "2a", 0, 0.6436, 0.1087], ["I", "2a", 0, 0.858, 0.6454], ["Br", "2a", 0, 0.1985, 0.399]], "relaxed_in": "r²SCAN+rVV10", "starting_structure": "a calculated one, made by putting other elements into a structure from the Materials Project or the Crystallography Open Database and relaxing it with the learned potential PET-OMat"}}, "ground_state": {"method": "r²SCAN+rVV10", "program": "dft", "energy_above_hull_meV_per_atom": 13, "magnetic_order": "none"}, "notes_on_the_results": {"notes": ["The layer's gap comes out indirect, with its valence top at a point 0.4 of the way from Γ to X and its conduction bottom at a point near k = (0.14, 0.48), but by under 0.1 eV, too little for the method to settle.", "In HSE06, by the DFT code, at the same positions and without spin–orbit coupling or a dipole correction, the layer's gap is 0.96 eV, direct or nearly so. The crystal's gap in HSE06 is 0.79 eV.", "In the DFT code's r²SCAN+rVV10, with no dipole correction, the layer's gap is 0.61 eV with spin–orbit coupling and 0.63 eV without.", "The remaining notes are on the crystal's structure and ground state.", "In r²SCAN+rVV10, a gap as narrow as this crystal's is often half the real one, or less."]}, "run_times": {"this_property": ["r²SCAN+rVV10 single point, 4 runs: from 11 s (6 atoms, 30 k-points) to 43 s (12 atoms, 135 k-points) on 4 vCPUs (Intel Xeon), summing to 98 s.", "r²SCAN+rVV10 single point, 5 runs (12 atoms, 135 k-points): 12 to 71 s each on 16 vCPUs (Intel Xeon), summing to 2.8 min.", "r²SCAN+rVV10 relaxation in a fixed cell, 3 runs (6 atoms, 45 k-points, cell with vacuum): from 8 s (4 steps) to 13 s (5 steps) on 16 vCPUs (Intel Xeon), summing to 33 s.", "r²SCAN+rVV10 single point with band energies, 6 runs (6 atoms, 45 k-points, cell with vacuum): from 9 s (bands at 55 k-points) to 21 s (bands at 60 k-points) on 16 vCPUs (Intel Xeon), summing to 88 s.", "HSE06 single point with band energies (6 atoms, 30 k-points, bands at 6 k-points): 30 s on 32 vCPUs (Intel Xeon).", "HSE06 single point with band energies (12 atoms, 40 k-points, bands at 4 k-points): 77 s on 16 vCPUs (Intel Xeon).", "r²SCAN+rVV10+SOC single point with band energies (6 atoms, 30 k-points, bands at 18 k-points): 23 s on 16 vCPUs (Intel Xeon).", "Together these used 2.1 vCPU-hours."]}}